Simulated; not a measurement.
{"material": "amorphous C₅₆B₃₅H₉ at 2.450 g/cm³", "nominal_atomic_percent": {"B": 35.0, "C": 56.0, "H": 9.0}, "how_its_cells_were_made": "Learned potentials (NEPs) cooled 6 melts of about 107 atoms (starting temperature 3300 to 4000 K) at 8.6 to 34 K/ps, at the stated density. Of several coolings of each, the amorphous one of lowest energy was annealed by the learned potential PET-MAD. The amorphous ones were 5 from NEP89. VASP, in r²SCAN+rVV10 without spin, then relaxed each glass's atoms at 0 K. Springs hindered gas molecules from forming while it was hot. The density is an input. So fast a quench leaves far more dangling bonds than a real film has, and the composition may really crystallise or unmix.", "remarks": ["Some of these results are doubtful; see the notes after them."], "cells": 5, "density": {"method": "It's an input.", "g_per_cm3": 2.45}, "pressure": {"method": "The static pressure at that density, in r²SCAN+rVV10 by our DFT code.", "known_error": "It was within 1.5 GPa of VASP's in 19 films. It depends on the quench, and isn't a prediction of a deposited film's stress.", "gpa": 3.6}, "thermal_conductivity": {"method": "Calculated by the harmonic theory of Allen and Feldman, in r²SCAN+rVV10 without spin, by our plane-wave PAW DFT code. That relaxed each cell's atoms again at its volume, to 0.003 eV/Å, and found its force constants by perturbation theory, at 500 eV and the k-point (¼, ¼, ¼). They were interpolated to 4×4×4 wavevectors, with the long-ranged forces of the Born charges. Those forces are left out in cells 1 and 3, where the filled and empty levels at that k-point, which may be a defect's, lie within 0.5 eV, and the levels there are smeared by 0.05 eV. A mode's diffusivity sums its couplings to the others by the heat flux, and we gave that sum's delta function a Gaussian's standard deviation of 2.4 to 2.5 meV, which is four spacings of the lower half of the modes. The modes have Bose–Einstein statistics, and the structure is frozen at every temperature. Anharmonicity, the long free paths of sound waves, any electrons' heat and a film's interfaces are left out.", "known_error": "It failed its check, and can read far too low. For 17 films of silicon nitride, silicon and carbon at room temperature, it gave a median 0.7 of the measured value, and 0.4 to 1.0 for eight in ten. It told them apart no better than one constant does. Hydrogenated silicon came out at a third of the measured value, and a bulk diamond-like carbon at under a tenth. Three carbon films read 0.8 to 1.5 at room temperature, and 0.4 to 0.9 at 100 K.", "numerical_tests": "In tests on ten networks' cells, more k-points moved the value at 300 K by 1% or less, and the Born charges' forces by up to 3%. Twice the atoms raised silicon's by 11%. VASP's force constants, with our own sum, agreed within about 1% in one cell.", "cautions": ["Some of these results are doubtful; see the notes after them."], "at_300_k_w_per_m_k": 1.73, "its_standard_error_over_the_cells": 0.03, "by_cell_at_300_k_w_per_m_k": {"1": 1.74, "2": 1.68, "3": 1.67, "4": 1.77, "5": 1.81}, "thermal_diffusivity_at_300_k_mm2_per_s": 0.774, "by_temperature_w_per_m_k": {"100 K": 0.438, "150 K": 0.805, "200 K": 1.16, "250 K": 1.48, "300 K": 1.73, "400 K": 2.11, "500 K": 2.35, "600 K": 2.5}, "notes_on_the_results": {"cautions": ["In every cell, halving or doubling the Gaussian changes the value at 100 K by 25 to 29%."]}}, "minimum_thermal_conductivity": {"method": "Cahill and Pohl's formula, for comparison, with the speeds of sound from Voigt's averages of VASP's r²SCAN+rVV10 elastic constants. For those a learned potential proposed how the ions follow a strain.", "known_error": "For 17 films, the value at 300 K was a median 0.75 of the measured one, and 0.55 to 1.5 for eight in ten. It told them apart no better than one constant does.", "longitudinal_and_transverse_speeds_km_per_s": [13.0, 7.63], "at_300_k_w_per_m_k": 1.9, "at_high_temperature_w_per_m_k": 4.2}, "thermodynamics": {"method": "Our harmonic sums over the same r²SCAN+rVV10 modes of our DFT code, at constant volume.", "known_error": "They weren't checked against measurements. They leave out anharmonicity, expansion, the glass transition and the configurational entropy.", "heat_capacity_j_per_g_k": {"100 K": 0.129, "150 K": 0.303, "200 K": 0.508, "250 K": 0.716, "300 K": 0.914, "400 K": 1.25, "500 K": 1.5, "600 K": 1.68}, "vibrational_entropy_at_300_k_j_per_k_and_mole_of_atoms": 5.64, "zero_point_energy_mev_per_atom": 159.0}, "vibrations": {"method": "Our sums over the same harmonic r²SCAN+rVV10 modes and Allen–Feldman diffusivities of our DFT code, with the cells pooled. A participation ratio is 1 where all atoms share a mode's energy equally.", "known_error": "They weren't checked against measurements. In four cells of various glasses, VASP's wavenumbers agreed within about 5 cm⁻¹ (root mean square). So small a cell describes the lowest band poorly, and overstates a localised mode's participation ratio.", "columns": ["per cent of the modes", "their mean diffusivity in mm²/s", "per cent of the conductivity at 300 K", "their mean participation ratio at Γ", "per cent of the infrared intensity at Γ, by the Born charges of cells 2, 4 and 5"], "by_wavenumber_per_cm": {"0 to 200": [2.4, 2.273, 17.4, 0.33, 1.1], "200 to 400": [11.8, 0.951, 31.1, 0.44, 5.9], "400 to 600": [18.1, 0.744, 28.2, 0.47, 9.3], "600 to 800": [18.5, 0.603, 16.0, 0.46, 12.7], "800 to 1000": [15.9, 0.385, 5.4, 0.36, 15.9], "1000 to 1200": [17.1, 0.193, 1.7, 0.3, 25.0], "1200 to 1400": [10.5, 0.065, 0.2, 0.14, 16.9], "1400 to 1600": [2.4, 0.009, 0.0, 0.03, 10.5], "1600 to 1800": [0.2, 0.0, 0.0, 0.02, 0.1], "1800 to 2000": [0.1, 0.0, 0.0, 0.01, 0.2], "2000 to 2200": [0.1, 0.0, 0.0, 0.01, 0.0], "2200 to 2400": [0.2, 0.0, 0.0, 0.01, 0.2], "2400 to 2600": [0.2, 0.0, 0.0, 0.02, 0.2], "2600 to 2800": [0.1, 0.0, 0.0, 0.01, 0.5], "2800 to 3000": [1.1, 0.0, 0.0, 0.01, 0.8], "3000 to 3200": [1.2, 0.0, 0.0, 0.01, 0.5], "3200 to 3400": [0.1, 0.0, 0.0, 0.01, 0.2]}}, "dielectric_response": {"method": "Perturbation theory in r²SCAN+rVV10 by our DFT code, on a shifted 2×2×2 mesh, with the ions' part from the harmonic modes at Γ. One soft mode can dominate that part in a cell, so these are medians over cells 2, 4 and 5.", "known_error": "These weren't checked against measurements, and defect levels in a quenched cell's gap can inflate them. In 16 cells the electronic constant was a median 7% above that of a method in VASP, and the static one 11%. In cells 2 and 5, the program warned that the k-points may be too few for this response.", "electronic_dielectric_constant": 13.3, "static_dielectric_constant": 18.3, "mean_born_charges_e": {"B": 1.27, "C": -0.79, "H": -0.03}}, "notes_on_the_results": {"remarks": ["1 of the 6 melts ended with crystallites or stacked layers, and is left out."]}, "run_times": ["r²SCAN+rVV10 relaxation, perturbation theory and Allen–Feldman sums in our DFT code, 2 runs (109 atoms): 351 to 368 s each on 16 vCPUs (AMD EPYC).", "r²SCAN+rVV10 relaxation, perturbation theory with a field and Allen–Feldman sums in our DFT code, 3 runs (105 to 109 atoms): 371 to 430 s each on 16 vCPUs (AMD EPYC)."]}